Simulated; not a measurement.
{"formula": "La6WO12", "space_group": "R-3", "property": "point defect", "of": {"defect": "Nb on W's site"}, "method": {"name": "DD-RSH-CAM supercell at one k-point, with the atoms held where r²SCAN left them after a search in PBEsol, and corrected for its size", "program": "VASP 6.6.1, with our DFT code for the band gap and the permittivities, and pydefect 0.10.1 for the correction", "known_error": "Four deep acceptors' levels were 0.4 to 1.2 eV deeper than measured."}, "notes": ["Charges from +1 to −1 were calculated, in a supercell of 57 atoms whose images lie 9.9 Å apart. There, at one mean-value k-point, away from Γ, VASP relaxed nine defect structures with PBEsol, and then, with r²SCAN, the best at each charge that the defect held. A relaxation stops, often at its first step in the second functional, once it is predicted to gain under 4 meV more in the first or 8 meV in the second, and that gain is counted. One that runs out of steps may have up to 50 meV left. The size correction (after Kumagai and Oba) uses a static permittivity of 20 to 29 by axis.", "Where Nb has a partly filled d or f shell, its levels are less sure, since its structures and spins come from semilocal functionals, and a hybrid too can misplace such a shell.", "This Nb has no valence electron left to give once the defect's charge is −1, so at +1 the further holes are on the host's atoms. Only the nearest neighbours are listed, so longer bonds may be left out.", "The remaining notes are on the crystal's structure and ground state.", "In a wide-gap oxide of Ti, V, Nb, Ta, Mo or W, the gap in r²SCAN is typically 0 to 15% below the measured edge of absorption, by our tests."], "caution": "Some of these results are doubtful; see the notes after them.", "values": {"host_band_gap_eV": 5.68, "stable_charges": null, "transition_levels": [{"charges": "+1/-1", "above_valence_band_eV": null, "below_conduction_band_eV": null}]}, "structure": {"cell": {"a": 10.305, "c": 9.935}, "sites": [["La", "18f", 0.0477, 0.7916, 0.6487], ["W", "3a", 0, 0, 0], ["O", "18f", 0.0372, 0.8095, 0.4045], ["O", "18f", 0.04, 0.8649, 0.8937]], "relaxed_in": "r²SCAN", "starting_structure": "a calculated one from the Alexandria database"}, "ground_state": {"method": "r²SCAN", "program": "our DFT code", "energy_above_hull_meV_per_atom": 0, "magnetic_order": "none"}, "notes_on_the_results": {"notes": ["VASP then ran DD-RSH-CAM on four of the defect's structures and on the perfect cell, with the atoms held. Those are the states that were stable in r²SCAN or might become so, with any other spin that lay lowest in PBEsol but that neither of the two could hold, and the hybrid hasn't tested any other charge. The valence-band top is the perfect cell's highest level, moved by r²SCAN's step from its k-point to the true top, and the gap of 5.7 eV is DD-RSH-CAM's by our DFT code. These values leave out spin–orbit coupling, which narrows the ground state's gap by 0.10 eV. DD-RSH-CAM's share of exact exchange falls from 100% at short range to 23% at long range, which is the inverse of the crystal's electronic permittivity, and is half way between at 0.3 Å. Where a band edge is made of d levels whose shell isn't full, DD-RSH-CAM's gap can be far too wide: by 1 to 3 eV in the monoxides from MnO to NiO (Liu et al., 2020, J. Phys.: Condens. Matter 32, 015502). In our tests it is 0.7 eV too wide in TiO₂, whose shell is empty, and in LiCoO₂, whose cobalt has no moment, it is 6.5 eV where HSE06 gives 4.2.", "The study in r²SCAN has these doubts. A hole traps itself beside it by 0.79 eV, and in the perfect crystal by 0.69 eV, so the defect hardly binds it, and the energy and levels at a charge of 0 aren't counted. The hybrid ran only on its structures, so a level beside a charge of 0 isn't settled here either.", "As the Fermi level rises through the gap, the defect's charge seems to go from +1 to −1. (+1/−1) isn't settled, and came out 1.74 eV above the valence-band top and 3.94 eV below the conduction-band bottom. It takes more than one electron at once (negative U), and there the charge 0 lies 0.20 eV higher.", "Counting from the valence-band top, the study from r²SCAN's energies, in HSE06's gap of 4.6 eV, has (+1/0) at 0.68 eV; (0/−1) at 0.79 eV. That puts (+1/0) 3.89 eV and (0/−1) 3.78 eV below HSE06's conduction-band bottom. That study's energy at a charge of 0 isn't plain r²SCAN's, whose self-interaction tends to spread a carrier. The trapped hole's energy is taken from its orbital, as calculated in the same structure without that carrier. Not all of that study's levels are settled.", "At a charge of −1, it has 6 O at 2.04 Å, where W had 6 O at 1.95 Å. At a charge of +1, it has 6 O at 1.89 to 2.20 Å, where W had 6 O at 1.95 Å, and lies 0.4 Å off the site, and two O have formed a bond of 1.52 Å.", "With self-interaction taken out, the study in r²SCAN traps a hole 0.79 eV from the valence-band top, at a charge of 0. Methods can differ by half an eV or more on such a carrier, even on one structure."]}, "run_times": {"this_property": ["Our DFT code, r²SCAN DFPT permittivity and Born charges with their ground state (19 atoms, 54 k-points, further k-points of its own for the field's response): 17 s on 16 vCPUs (AMD EPYC).", "Our DFT code, RPA@r²SCAN dielectric matrix at one q-point with its ground state (19 atoms, 4 k-points, 1,271 empty bands, 150 eV screening cutoff): 29 s on 16 vCPUs (AMD EPYC).", "Our DFT code, DD-RSH-CAM single point (19 atoms, 3×3×3 k-mesh): 50 s on 16 vCPUs (AMD EPYC).", "Our DFT code, DD-RSH-CAM's screened stand-in single point with band energies (19 atoms, 3×3×3 k-mesh, bands at 3 k-points): 96 s on 16 vCPUs (AMD EPYC).", "Our DFT code, r²SCAN single point (19 atoms, 54 k-points): 10 s on 4 vCPUs (AMD EPYC).", "Our DFT code, HSE06 single point with band energies (19 atoms, 3×3×3 k-mesh, bands at 3 k-points): 98 s on 16 vCPUs (AMD EPYC).", "Our DFT code, r²SCAN single point with band energies (19 atoms, 81 k-points, bands at 4 k-points): 17 s on 4 vCPUs (AMD EPYC).", "Our DFT code, r²SCAN DFPT Γ-point phonons, permittivity and Born charges with their ground state (19 atoms, 54 k-points, further k-points of its own for the field's response): 55 s on 16 vCPUs (AMD EPYC).", "pydefect, finite-size charge corrections, 14 runs: 2 to 3 s each on 4 vCPUs, summing to 35 s.", "Its runs, timed or not, include those on the perfect crystal, and the semilocal search for the defect's structures."]}}